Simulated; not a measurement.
{"property": "XPS core-level shifts at a defect", "host": "crystalline InGaZnO₄, with Ga and Zn ordered in rows", "formula": "InGaZnO4", "space_group": "P2/m", "defect": "a vacancy of O next to a vacancy of O", "symbol": "v_O–v_O(+2)", "charge": 2, "series": ["Core-level shifts of the host's atoms around native defects in crystalline InGaZnO₄, with Ga and Zn ordered in rows"], "method": "Every value is calculated by DFT, and not measured, in the plane-wave PAW program VASP 6.6.1. The cell has 168 sites, on a lattice from r²SCAN in our DFT code, with one mean-value k-point, a cutoff of 410 eV, a finer grid for the density than usual and the PAW files Ga_d_GW, In_d, O and Zn. The start is the lowest state of this charge in an earlier search of many sites, shapes and spins, in r²SCAN and HSE06. Its relaxation is in the meta-GGA r²SCAN, as a closed shell. That state's bonds, charges and core levels are used to choose at most three atoms, within 5.5 Å of the defect. On that structure, r²SCAN, the screened hybrid HSE06 and the GGA PBEsol give each one's binding energy as the difference of two total energies (ΔSCF), without and with a whole core hole. Its electron leaves the cell, the valence electrons relax, and the atoms and the other core electrons are held. The hole has no spin, and there is no spin–orbit coupling. Such an energy holds a constant of the PAW file, so only its shift is given, from a reference in the same supercell. Our own code aligns each cell with the perfect one by its far atoms' core levels, and takes out the potential of a charged defect's images, as Kumagai and Oba's point charges (Phys. Rev. B 89, 195205) in the crystal's calculated static permittivity. Bader charges are from critic2, with the smooth valence density summed in the whole density's basins, so they can differ from all-electron ones. The warm-ups start from neutral atoms' density, which in a charged cell draws a harmless warning from VASP's mixer (BRMIX).", "definitions": "A positive shift is to a higher binding energy. It's that between two peaks of one sample, with one Fermi level, in the limit of few defects. A defect that moves the Fermi level also moves all the peaks together, which isn't counted. A charged defect's own potential is counted, with no screening by free carriers or by a nearby defect of the other sign. The initial-state part is from the Kohn–Sham core level in the ground state, and the screening part is the rest, which is negative where the electrons screen the hole better than at the reference. The final state is the one that an SCF with a closed shell reached, and there are no satellites, widths or intensities. Few atoms lie beside a dilute defect, so a shift doesn't show that its peak could be seen. A small v is a vacancy.", "lab_check": "This method missed its lab check, whose mark was a mean miss of 25%. On 36 shifts of a host's atom with one or two known bonds changed, r²SCAN's mean miss was 0.63 eV, or 56% of the measured shifts' mean size (59% in HSE06 and 52% in PBEsol). Of the 34 that were measured at 0.3 eV or more, it gave 33 the right sign and 1 almost no shift, but it gave the smaller shift of Si–H in silicon the wrong sign. All are lines of O, C, Si, Ge or As, so no metal's line was checked, and none was measured at a lone defect in a bulk crystal. They are of the same bond at a surface, at an interface or in a film, where its strain, screening and charge differ. Our shift was too large in 13 of the 14 where our defect was charged (mostly O–H), and too small in 15 of the 22 where it was neutral. On 6 shifts between two forms of a guest, mostly in heavily doped or implanted samples, r²SCAN's mean miss was 2.55 eV (89%), with every sign right. Most of that miss is from two shifts in SiO₂ between forms of opposite charge, which it made about 2.5 times too large.", "known_error": "In our tests in r²SCAN, a cell about twice as large moved 35 shifts at 16 charged defects by a mean 0.02 eV (1.5% of their mean size) and at most 0.08, and 12 shifts at 6 neutral ones by a mean 0.04 eV (6%) and at most 0.15, at a deep defect in silicon. A cutoff of 600 eV with harder PAW files for the light elements moved 20 shifts by a mean 0.01 eV (0.7%). Like atoms' core levels in the perfect cells differ by up to 0.04 eV, and mostly by under 0.01, so a shift of under 0.1 eV means little. Searching 61 defects again, with three times the random moves, found a lower state at 7 of their 183 stable charges (4%).", "notes": ["Any electrons in the empty site are counted in its neighbours' Bader charges, and can be shared out unevenly among like atoms, so only their sum is reliable."], "lines": [{"line": "In 3d", "atom": "In2", "which": "the In whose bonds the defect changes most, or one of several such, which is on or near a site of its own, 2.0 Å from the nearest part of the defect", "neighbours_in_r²SCAN": "4 O at 2.16 to 2.30 Å", "Bader_charge_in_r²SCAN_e": 1.35, "against": "the line of In on the same kind of site in the perfect crystal", "shift_eV": {"r²SCAN": 0.6, "HSE06": 0.62, "PBEsol": 0.6}, "shift_from_the_mean_line_of_all_its_sites_eV": {"r²SCAN": 0.57, "HSE06": 0.6, "PBEsol": 0.58}, "agreement_between_methods": "The three methods agree on the sign. They span 0.02 eV, or 3% of their mean size.", "parts_in_r²SCAN_eV": {"initial_state": 1.16, "screening": -0.56}, "alignment_and_images_included_in_r²SCAN_eV": 0.44, "reference_sites_in_r²SCAN": [{"is_this_atom's": true, "share": 0.5, "neighbours": "6 O at 2.17 to 2.23 Å", "Bader_charge_e": 1.94, "shift_from_the_mean_eV": -0.03}, {"share": 0.5, "neighbours": "6 O at 2.15 to 2.21 Å", "Bader_charge_e": 1.94, "shift_from_the_mean_eV": 0.03}]}, {"line": "O 1s", "atom": "O17", "which": "the O whose bonds the defect changes most, or one of several such, which is on or near a site of its own, 4.3 Å from the nearest part of the defect", "neighbours_in_r²SCAN": "2 Ga at 1.89 to 1.93 Å and 2 Zn at 2.04 to 2.09 Å", "Bader_charge_in_r²SCAN_e": -1.3, "against": "the line of O on the same kind of site in the perfect crystal", "shift_eV": {"r²SCAN": 0.97, "HSE06": 0.99, "PBEsol": 0.94}, "shift_from_the_mean_line_of_all_its_sites_eV": {"r²SCAN": 1.24, "HSE06": 1.27, "PBEsol": 1.21}, "agreement_between_methods": "The three methods agree on the sign. They span 0.05 eV, or 5% of their mean size.", "parts_in_r²SCAN_eV": {"initial_state": 1.0, "screening": -0.03}, "alignment_and_images_included_in_r²SCAN_eV": 0.4, "reference_sites_in_r²SCAN": [{"share": 0.25, "neighbours": "2 Ga at 1.88 to 2.15 Å and 2 Zn at 1.97 to 1.98 Å", "Bader_charge_e": -1.3, "shift_from_the_mean_eV": 0.07}, {"is_this_atom's": true, "share": 0.25, "neighbours": "2 Ga at 1.89 to 1.90 Å and 2 Zn at 1.99 to 2.34 Å", "Bader_charge_e": -1.3, "shift_from_the_mean_eV": 0.27}, {"share": 0.25, "neighbours": "1 Zn at 1.98 Å and 3 In at 2.15 to 2.17 Å", "Bader_charge_e": -1.28, "shift_from_the_mean_eV": -0.24}, {"share": 0.25, "neighbours": "1 Ga at 1.94 Å and 3 In at 2.21 to 2.23 Å", "Bader_charge_e": -1.3, "shift_from_the_mean_eV": -0.1}]}, {"line": "Zn 2p", "atom": "Zn3", "which": "of the Zn at and around the defect, the one with the largest initial-state shift, which is on or near a site of its own, 2.2 Å from the nearest part of the defect", "neighbours_in_r²SCAN": "4 O at 1.89 to 2.09 Å", "Bader_charge_in_r²SCAN_e": 1.27, "against": "the line of Zn in the perfect crystal", "shift_eV": {"r²SCAN": 0.87, "HSE06": 0.89, "PBEsol": 0.86}, "agreement_between_methods": "The three methods agree on the sign. They span 0.03 eV, or 3% of their mean size.", "parts_in_r²SCAN_eV": {"initial_state": 1.12, "screening": -0.25}, "alignment_and_images_included_in_r²SCAN_eV": 0.43, "reference_sites_in_r²SCAN": [{"neighbours": "5 O at 1.97 to 2.34 Å", "Bader_charge_e": 1.33}]}], "structure_in_r²SCAN": {"shape": "A 4-fold site of O is empty. A 4-fold site of O is empty. The two empty sites are 2.81 Å apart. The empty site of O is of kind 3 of 4, which has 1 Zn at 1.98 Å and 3 In at 2.15 to 2.17 Å in the perfect crystal. The empty site of O is of kind 3 of 4, which has 1 Zn at 1.98 Å and 3 In at 2.15 to 2.17 Å in the perfect crystal.", "largest_force_eV_per_Å": 0.03, "nearest_and_most_shifted_atoms": {"columns": "atom, x, y and z (Å from the defect's middle), Bader charge (e), and initial-state shift (eV; In 3d, O 1s and Zn 2p) from its own site in the perfect crystal, or for one of the defect's own atoms from its reference", "rows": ["In1 0.774 -1.355 0.135 +1.35 +1.16", "In2 -0.774 1.355 -0.133 +1.35 +1.16", "Zn3 -0.811 -0.492 3.226 +1.27 +1.12", "Zn4 0.814 0.488 -3.226 +1.27 +1.11", "In5 -2.635 -1.538 -0.134 +1.86 +0.90", "In6 2.637 1.539 0.134 +1.86 +0.90", "O7 0.850 -1.354 2.940 -1.29 +0.44", "O8 -0.848 1.355 -2.945 -1.29 +0.43", "O9 -0.899 -2.362 -1.081 -1.28 +0.64", "O10 0.900 2.363 1.082 -1.28 +0.64", "O11 2.555 -0.365 1.072 -1.28 +0.59", "O12 -2.554 0.366 -1.074 -1.28 +0.58", "O13 -2.481 -1.448 3.135 -1.30 +0.70", "O14 2.481 1.448 -3.136 -1.30 +0.69", "O15 -0.747 1.430 3.305 -1.30 +0.61", "O16 0.751 -1.433 -3.305 -1.30 +0.61", "O17 -0.708 -0.467 5.309 -1.30 +1.00", "O18 0.708 0.466 -5.310 -1.30 +0.99"]}, "primitive_cell_Å": ["6.6346 0.0248 0.0275", "-1.6479 2.8543 0.0000", "1.6985 0.9806 8.6074"], "supercell_matrix": [[-2, -3, 1], [0, 3, -1], [-1, -3, -1]], "nearest_image_Å": 13.2}, "run_times": ["r²SCAN relaxation in VASP, with core levels and a triplet's single point (166 atoms): 3,756 s on 16 vCPUs (AMD EPYC).", "r²SCAN relaxation of the perfect cell in VASP, with core levels (168 atoms): 1,183 s on 16 vCPUs (AMD EPYC).", "r²SCAN single point in VASP, and its Bader charges in critic2, 2 runs (166 to 168 atoms): 760 to 1,361 s each on 16 vCPUs (AMD EPYC).", "r²SCAN single points without a core hole and with each, in VASP, from a semilocal warm-up, 4 runs (166 to 168 atoms): 1,094 to 4,280 s each on 16 vCPUs (AMD EPYC).", "HSE06 single point without a core hole, in VASP, from a semilocal warm-up, 2 runs (166 to 168 atoms): 2,605 to 3,777 s each on 16 vCPUs (AMD EPYC).", "HSE06 single point with a core hole, in VASP, from a semilocal warm-up, 10 runs (166 to 168 atoms): 2,620 to 5,049 s each on 16 vCPUs (AMD EPYC, Intel Xeon).", "PBEsol single points without a core hole and with each, in VASP, from a semilocal warm-up, 4 runs (166 to 168 atoms): 609 to 3,202 s each on 16 vCPUs (AMD EPYC).", "PBEsol single point without a core hole, in VASP, from a semilocal warm-up (168 atoms): 293 s on 16 vCPUs (AMD EPYC)."]}